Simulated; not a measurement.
{"formula": "TlBr", "space_group": "Cmcm", "property": "large polarons", "method": {"name": "r²SCAN+rVV10, by Fröhlich's model and Feynman's solution of it, from the band masses, the Born charges and the vibrations at Γ, with the response to a field in r²SCAN", "program": "dft", "known_error": "In our tests on six simple semiconductors and halides, the electrons' coupling lay within 20% of the value that follows from measurements in five (listed by Devreese, arXiv:cond-mat/0004497) and was half of it in CuCl (whose measured phonon we took from memory), and holes, edges of d or f bands and compounds of Pb, Bi or Po weren't tested."}, "notes": ["Spin–orbit coupling is left out. Where an edge is made of the levels of Tl or Br, other than s levels, it can change that carrier's mass severalfold, and the other values change with the mass.", "Masses are in electron masses, at the polar phonons' energy from each band edge, and α is the Fröhlich coupling. The model leaves out short-range forces, which can trap a carrier whatever its α.", "Here k is in the reciprocal vectors of the cell that is given.", "The remaining notes are on the crystal's structure and ground state.", "A real form can lie above another if it is made at high pressure or temperature. DFT can also misrank two forms, as r²SCAN puts rutile above anatase, and hcp Co above bcc.", "Without spin–orbit coupling, the gap in r²SCAN+rVV10 of a halide of Tl or Pb is typically about 10% too narrow.", "With spin–orbit coupling a gap in r²SCAN+rVV10 is usually too narrow, so it needn't be nearer the real one than the gap without."], "caution": "Some of these results are doubtful; see the notes after them.", "structure": {"cell": {"a": 4.31, "b": 12.223, "c": 4.963}, "sites": [["Tl", "4c", 0, 0.1081, 0.25], ["Br", "4c", 0, 0.3628, 0.25]], "relaxed_in": "r²SCAN+rVV10", "starting_structure": "a calculated one from the Materials Project"}, "values": {"electron_frohlich_coupling": null, "electron_polaron_binding_meV": null, "electron_polaron_mass_m_e": null, "hole_frohlich_coupling": 2.75, "hole_polaron_binding_meV": 42, "hole_polaron_mass_m_e": 0.79, "mean_longitudinal_polar_phonon_meV": 15}, "ground_state": {"method": "r²SCAN+rVV10", "program": "dft", "energy_above_hull_meV_per_atom": 9, "magnetic_order": "none"}, "notes_on_the_results": {"notes": ["ε∞ is 5.37 and ε₀ is 19.5, and 1/ε∞ − 1/ε₀, as a mean over directions, is 0.134. The longitudinal polar modes that screen most lie at about 15 meV.", "Electrons, at a point near k = (0.44, 0, 0): the conductivity mass is 0.30, and α uses ⟨√m⟩² = 0.30. Summed over the polar modes, α is 2.23, and with a mean phonon of 15 meV the length √(ħ/2mω) is 29.6 Å. The polaron is bound by 33.7 meV, and its mass is 0.46. None of these numbers for the electrons counts as a value, since in r²SCAN+rVV10 another valley at a point near k = (0, 1, 0.39), or a flat stretch of the band, lies within 0.05 eV of their edge, and the model leaves that out.", "Holes, at a point near k = (0, 1, 0.4): the conductivity mass is 0.44, and α uses ⟨√m⟩² = 0.45. Summed over the polar modes, α is 2.75, and with a mean phonon of 15 meV the length √(ħ/2mω) is 24.0 Å. The polaron is bound by 41.9 meV, and its mass is 0.79.", "The remaining notes are on the crystal's structure and ground state.", "The crystal lies 9 meV per atom above another structure of this formula, a measured one (COD 9008825) in space group Pm-3m."]}, "run_times": {"this_property": ["r²SCAN+rVV10 finite-difference Γ-point phonons with their ground state (4 atoms, 120 k-points): 19 s on 16 vCPUs (Intel Xeon).", "r²SCAN DFPT permittivity and Born charges with their ground state (4 atoms, 120 k-points, further k-points of its own for the field's response): 32 s on 4 vCPUs (AMD EPYC).", "r²SCAN+rVV10 single point with band energies, 6 runs (4 atoms, 72 k-points): from 4 s (bands at 1 k-point) to 9 s (bands at 106 k-points) on 4 vCPUs (Intel Xeon), summing to 35 s.", "Together these used 9.5 vCPU-minutes."]}}